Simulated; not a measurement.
{"formula": "Ca6Sn2P", "space_group": "P-62m", "property": "plasma frequency and Fermi velocity", "method": {"name": "r²SCAN", "program": "The DFT code and BoltzTraP2 26.3.1", "known_error": "In our tests on 28 metals, its plasma frequencies missed the measured ones by 13% in the median and were mostly too high, most of all in the magnets Fe and FeSn, at 1.7 and 2.6 times the measured."}, "notes": ["BoltzTraP2 interpolated the bands from 176 irreducible k-points. The sums over the Fermi surface are at 300 K, without spin–orbit coupling. The plasma frequency is Drude's, unscreened. All electrons are taken to have one mean free path λ, which isn't calculated. Correlations that make electrons heavier are left out.", "These are the figures of the magnetic order that is given, and can change much with that order."], "caution": "The crystal's structure or ground state is in some doubt; see the notes after the results.", "values": {"plasma_frequency_eV": 1.54, "rms_fermi_velocity_1e5_m_per_s": 2.73, "resistivity_times_mean_free_path_1e-16_ohm_m2": 62.1, "lowest_plasma_frequency_eV": 1.39, "highest_plasma_frequency_eV": 1.79, "resistivity_times_mean_free_path_along_best_axis_1e-16_ohm_m2": 51.7, "resistivity_times_mean_free_path_along_worst_axis_1e-16_ohm_m2": 69.1, "spin_polarisation_of_current_percent": 59}, "structure": {"cell": {"a": 8.281, "c": 4.507}, "sites": [["Ca", "3f", 0.2482, 0, 0], ["Ca", "3g", 0.5901, 0, 0.5], ["Sn", "2c", "1/3", "2/3", 0], ["P", "1b", 0, 0, 0.5]], "relaxed_in": "r²SCAN", "starting_structure": "a calculated one from the Alexandria database"}, "ground_state": {"method": "r²SCAN", "program": "dft", "energy_above_hull_meV_per_atom": 109, "magnetic_order": "ferromagnetic"}, "notes_on_the_results": {"notes": ["The plasma frequency is 1.39 eV in the ab plane and 1.79 along c, with a root mean square of 1.54.", "The resistivity times λ is 69.1 × 10⁻¹⁶ Ω m² in the ab plane and 51.7 along c, with a harmonic mean of 62.1.", "The mean plasma frequency is 1.37 eV for the majority spin and 0.69 eV for the minority spin, which add in squares. In these sums the two spins have 0.34 and 0.02 states per eV and atom, with root-mean-square velocities of 2.52 and 4.81 × 10⁵ m/s. With one relaxation time, the current's spin polarisation is 59%, in favour of the majority spin.", "The remaining notes are on the crystal's structure and ground state.", "DFT often gives a metal weak moments that the real one lacks, so this one's may not be real."]}, "run_times": {"this_property": ["r²SCAN single point with band energies, 5 runs (9 atoms, 396 k-points, spin-polarised): from 24 s (bands at 80 k-points) to 51 s (bands at 320 k-points) on 16 vCPUs, summing to 3.0 min.", "BoltzTraP2, band interpolation and Boltzmann transport, 3 runs (9 atoms, 12 bands): from 3 s (42 irreducible k-points) to 4 s (176 irreducible k-points) on 4 vCPUs (Intel Xeon), summing to 11 s.", "Together these used 48 vCPU-minutes."]}}